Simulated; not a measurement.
{"formula": "MgMnMo2N4", "space_group": "P2/c", "property": "phonon spectrum", "method": {"name": "harmonic phonons by finite displacements in r²SCAN", "program": "The DFT code for the forces and phonopy 4.13 for the interpolation, with our own scripts for the force constants and sums", "known_error": "In our tests of r²SCAN on magnetic insulators, mostly with a U, the highest optical frequency at Γ, without any longitudinal shift, was typically 1% from the measured one and at worst 35% (17 crystals), and the entropy, which lacks the spins' part, up to 22% too low (4)."}, "notes": ["The force constants are from frozen waves at 12 distinct wavevectors, on a superlattice that is at least 10 Å across.", "The LO–TO splitting is from Born charges and ε∞ found by perturbation theory with PBEsol+U, on the crystal as relaxed in PBEsol+U, with a U of 3.9 eV on Mn and 4.38 eV on Mo, so the longitudinal modes and the highest frequency are less sure than the rest.", "The sums over the modes are given whether or not the crystal survives to each temperature, and leave out anharmonicity, thermal expansion and the spins' part.", "An instability between the calculated wavevectors could be missed, as could a weak one to a uniform strain.", "The Debye temperature is that of a Debye spectrum with the same mean frequency, and can lie far from the usual one, which rests on the sound waves.", "The dispersion's lines are in the reciprocal axes of the conventional cell, and run from Γ up to the wave that doubles the primitive cell. A point with * is interpolated, which is least sure for the lowest branches, and can make a real mode imaginary. At ζ = 0 the longitudinal modes have their shift for that direction.", "Wavevectors q are in the reciprocal axes of the conventional cell.", "The remaining notes are on the crystal's structure and ground state.", "r²SCAN can choose the wrong magnetic order, or give one to a crystal that really has none."], "caution": "The crystal's structure or ground state is in some doubt; see the notes after the results.", "structure": {"cell": {"a": 10.93, "b": 2.896, "c": 5.026, "beta": 90.03}, "sites": [["Mg", "2e", 0, 0.2499, 0.25], ["Mn", "2f", 0.5, 0.2094, 0.25], ["Mo", "4g", 0.248, 0.2503, 0.2504], ["N", "4g", 0.1283, 0.25, 0.5834], ["N", "4g", 0.3668, 0.2522, 0.5836]], "relaxed_in": "r²SCAN", "starting_structure": "a calculated one from the Open Quantum Materials Database"}, "values": {"has_imaginary_modes": false, "highest_frequency_cm-1": 770, "optical_frequencies_at_gamma_cm-1": [88, 89, 89, 97, 135, 181, 206, 207, 213, 233, 251, 251, 267, 274, 274, 292, 350, 357, 400, 431, 456, 487, 488, 490, 501, 510, 516, 525, 525, 536, 557, 558, 559, 564, 568, 589, 601, 601, 614, 628, 656, 659, 682, 715, 759], "frequencies_at_zone_boundary_cm-1": {"q = (1/2, 0, 0)": [47, 50, 58, 60, 100, 108, 132, 136, 137, 184, 206, 207, 234, 249, 253, 253, 267, 292, 321, 350, 358, 399, 431, 487, 488, 490, 498, 501, 510, 517, 524, 527, 536, 558, 560, 561, 562, 565, 584, 593, 605, 623, 627, 657, 666, 684, 759, 770], "q = (0, 0, 1/2)": [108, 108, 138, 138, 173, 173, 178, 178, 187, 187, 225, 225, 239, 239, 244, 244, 267, 267, 281, 281, 334, 334, 423, 423, 502, 502, 508, 508, 535, 535, 549, 549, 551, 551, 561, 561, 579, 579, 584, 584, 595, 595, 634, 634, 639, 639, 709, 709], "q = (1/2, 0, 1/2)": [110, 110, 164, 164, 169, 169, 176, 176, 187, 187, 194, 194, 239, 239, 259, 259, 270, 270, 279, 279, 334, 334, 422, 422, 504, 504, 506, 506, 538, 538, 546, 546, 551, 551, 560, 560, 582, 582, 585, 585, 594, 594, 624, 624, 647, 647, 708, 708], "q = (0, 1/2, 1/2)": [124, 124, 189, 189, 216, 216, 250, 250, 251, 251, 267, 267, 273, 273, 277, 277, 350, 350, 357, 357, 400, 400, 432, 432, 504, 504, 506, 506, 519, 519, 529, 529, 535, 535, 558, 558, 589, 589, 595, 595, 609, 609, 616, 616, 628, 628, 660, 660], "q = (1/2, 1/2, 1/2)": [124, 124, 193, 193, 216, 216, 250, 250, 251, 251, 255, 255, 267, 267, 293, 293, 350, 350, 357, 357, 399, 399, 432, 432, 505, 505, 506, 506, 519, 519, 529, 529, 536, 536, 557, 557, 585, 585, 595, 595, 602, 602, 627, 627, 629, 629, 657, 657], "q = (0, 1/2, 0)": [158, 171, 178, 178, 191, 197, 269, 270, 274, 276, 285, 287, 288, 288, 310, 310, 335, 337, 338, 339, 395, 395, 399, 400, 501, 502, 505, 517, 531, 535, 544, 547, 557, 558, 564, 567, 574, 577, 580, 581, 587, 599, 600, 608, 608, 609, 654, 656], "q = (1/2, 1/2, 0)": [158, 171, 178, 184, 191, 202, 249, 252, 285, 287, 287, 288, 289, 291, 310, 310, 335, 336, 339, 339, 395, 395, 399, 399, 502, 505, 505, 514, 531, 535, 544, 546, 559, 559, 566, 568, 571, 578, 580, 580, 585, 589, 602, 607, 610, 622, 653, 653]}, "dispersion_cm-1": {"(ζ, 0, 0)": {"ζ = 0": [0, 0, 0, 88, 89, 89, 97, 135, 181, 206, 207, 213, 233, 251, 251, 267, 274, 274, 310, 351, 357, 401, 431, 487, 488, 490, 497, 501, 511, 516, 525, 525, 536, 557, 558, 559, 564, 568, 589, 601, 601, 614, 628, 659, 674, 682, 758, 759], "ζ = 1/4*": [27, 28, 70, 75, 76, 97, 104, 134, 183, 189, 206, 207, 234, 250, 252, 260, 267, 287, 316, 350, 357, 400, 431, 487, 488, 490, 497, 501, 510, 516, 525, 526, 536, 558, 558, 560, 563, 567, 586, 596, 603, 620, 627, 658, 669, 684, 758, 766], "ζ = 1/2": [47, 50, 58, 60, 100, 108, 132, 136, 137, 184, 206, 207, 234, 249, 253, 253, 267, 292, 321, 350, 358, 399, 431, 487, 488, 490, 498, 501, 510, 517, 524, 527, 536, 558, 560, 561, 562, 565, 584, 593, 605, 623, 627, 657, 666, 684, 759, 770]}, "(0, ζ, 0)": {"ζ = 0": [0, 0, 0, 88, 89, 89, 107, 135, 181, 206, 213, 217, 233, 251, 251, 267, 274, 274, 292, 351, 357, 401, 431, 456, 488, 488, 490, 501, 510, 516, 525, 525, 536, 557, 558, 564, 568, 580, 589, 601, 601, 615, 628, 656, 659, 682, 715, 759], "ζ = 1/4": [107, 118, 146, 164, 165, 180, 187, 212, 215, 229, 236, 239, 272, 277, 289, 305, 306, 310, 341, 345, 350, 393, 397, 427, 490, 492, 502, 513, 532, 535, 544, 548, 555, 559, 561, 570, 576, 580, 584, 586, 588, 593, 598, 619, 633, 647, 648, 718], "ζ = 1/2": [158, 171, 178, 178, 191, 197, 269, 270, 274, 276, 285, 287, 288, 288, 310, 310, 335, 337, 338, 339, 395, 395, 399, 400, 501, 502, 505, 517, 531, 535, 544, 547, 557, 558, 564, 567, 574, 577, 580, 581, 587, 599, 600, 608, 608, 609, 654, 656]}, "(0, 0, ζ)": {"ζ = 0": [0, 0, 0, 88, 89, 97, 101, 135, 181, 207, 213, 216, 233, 251, 251, 267, 274, 274, 292, 351, 357, 401, 431, 456, 487, 488, 491, 501, 510, 516, 525, 525, 536, 558, 559, 564, 568, 578, 589, 601, 601, 614, 628, 656, 659, 682, 715, 759], "ζ = 1/4*": [67, 79, 113, 122, 125, 128, 157, 165, 176, 204, 216, 218, 230, 234, 255, 258, 259, 263, 278, 331, 336, 403, 410, 437, 491, 496, 506, 510, 515, 520, 529, 540, 546, 558, 559, 566, 573, 580, 582, 593, 604, 614, 619, 632, 667, 678, 680, 740], "ζ = 1/2": [108, 108, 138, 138, 173, 173, 178, 178, 187, 187, 225, 225, 239, 239, 244, 244, 267, 267, 281, 281, 334, 334, 423, 423, 502, 502, 508, 508, 535, 535, 549, 549, 551, 551, 561, 561, 579, 579, 584, 584, 595, 595, 634, 634, 639, 639, 709, 709]}}, "density_of_states": {"bin_width_cm-1": 40, "percent_of_modes": [0, 0, 2, 5, 7, 7, 10, 6, 6, 3, 4, 0, 9, 13, 15, 8, 4, 2, 1, 0]}, "mean_frequency_cm-1": 416, "mean_frequency_by_element_cm-1": {"Mg": 346, "Mn": 179, "Mo": 296, "N": 553}, "debye_temperature_of_the_mean_frequency_K": 798, "widest_gap_cm-1": 0, "zero_point_energy_meV_per_atom": 77.4, "vibrational_free_energy_meV_per_atom": {"50 K": 77, "100 K": 77, "200 K": 71, "298 K": 59, "600 K": -11, "1000 K": -158}, "vibrational_entropy_J_per_K_mol_atoms": {"50 K": 0.4, "100 K": 2.4, "200 K": 8.5, "298 K": 14.6, "600 K": 29.0, "1000 K": 41.0}, "isochoric_heat_capacity_J_per_K_mol_atoms": {"50 K": 1.2, "100 K": 5.2, "200 K": 12.9, "298 K": 17.7, "600 K": 22.7, "1000 K": 24.1}, "isochoric_specific_heat_at_298_K_J_per_g_K": 0.433, "mean_on_site_force_constant_N_per_m": {"Mg": 182, "Mn": 115, "Mo": 575, "N": 260}, "rms_displacement_along_one_axis_at_298_K_Å": {"Mg": 0.062, "Mn": 0.076, "Mo": 0.041, "N": 0.058}, "rms_displacement_along_one_axis_at_0_K_Å": {"Mg": 0.047, "Mn": 0.044, "Mo": 0.027, "N": 0.049}, "rms_displacement_by_axis_at_298_K_Å": {"Mg": {"a": 0.056, "b": 0.065, "c": 0.065}, "Mn": {"a": 0.062, "b": 0.085, "c": 0.08}, "Mo": {"a": 0.042, "b": 0.041, "c": 0.04}, "N": {"a": 0.057, "b": 0.058, "c": 0.058}}}, "ground_state": {"method": "r²SCAN", "program": "dft", "energy_above_hull_meV_per_atom": 51, "magnetic_order": "antiferromagnetic"}, "notes_on_the_results": {"notes": ["The optical frequencies at Γ are without the shift of the longitudinal modes, which takes none above the highest.", "The zone's boundary is listed only where a wave doubles the cell. The softest mode there has 70% of its kinetic energy on Mo, 19% on N and 10% on Mg, and moves the atoms mostly along b.", "The spectrum has no gap wider than 6 cm⁻¹.", "The forces are those of its calculated antiferromagnetic order at 0 K.", "The remaining notes are on the crystal's structure and ground state.", "The crystal's relaxation began in space group P-3m1 with 8 atoms in the primitive cell, and didn't keep that symmetry.", "A non-collinear magnetic order, of which none was calculated, is likely to be lower.", "Without a U, the gap in r²SCAN of a compound with moments on an open d shell can be several times too narrow."]}, "run_times": {"this_property": ["r²SCAN single point, 163 runs (spin-polarised): from 52 s (32 atoms, 192 k-points) to 12 min (128 atoms, 48 k-points) on 16 vCPUs, summing to 12 h.", "PBEsol+U single point (32 atoms, 35 k-points, spin-polarised): 27 s on 4 vCPUs (Intel Xeon).", "PBEsol+U single point, 2 runs (32 atoms, spin-polarised): 26 s (120 k-points) and 38 s (160 k-points) on 16 vCPUs (Intel Xeon).", "PBEsol+U relaxation (32 atoms, 60 k-points, spin-polarised, 6 steps): 38 s on 16 vCPUs (Intel Xeon).", "PBEsol+U single point with band energies, 3 runs (32 atoms, 120 k-points, spin-polarised): from 39 s (bands at 35 k-points) to 79 s (bands at 44 k-points) on 16 vCPUs (Intel Xeon), summing to 2.9 min.", "PBEsol+U DFPT permittivity and Born charges with their ground state (32 atoms, 72 k-points, further k-points of its own for the field's response, spin-polarised): 5.7 min on 16 vCPUs (Intel Xeon).", "phonopy, phonon spectrum and thermal properties from given force constants (16 atoms): 5 s on 4 vCPUs (AMD EPYC).", "phonopy, phonon density of states from given force constants (16 atoms): 3 s on 4 vCPUs (AMD EPYC).", "phonopy, phonon dispersion from given force constants (16 atoms): 2 s on 4 vCPUs (AMD EPYC).", "Together these used 199 vCPU-hours."]}}